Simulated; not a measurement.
{"formula": "CsRbCuAs", "space_group": "Ama2", "property": "band gap", "method": {"name": "HSE06, without phonons or spin–orbit coupling, but for the values that name the coupling", "program": "dft", "known_error": "In our tests on 80 compounds of Cu or Ag, HSE06 missed the measured gap by 0.35 eV on average, and was usually too narrow."}, "caution": "The crystal's structure or ground state is in some doubt; see the notes after the results.", "structure": {"cell": {"a": 6.253, "b": 7.598, "c": 10.819}, "sites": [["Cs", "4b", 0.25, 0.1535, 0], ["Rb", "4b", 0.25, 0.1544, 0.3341], ["Cu", "4a", 0, 0, 0.672], ["As", "4b", 0.25, 0.2249, 0.6649]], "relaxed_in": "r²SCAN+rVV10", "starting_structure": "a calculated one from the Open Quantum Materials Database"}, "values": {"band_gap_eV": 1.79, "gap_type": "direct", "valence_top_at": "Γ", "conduction_bottom_at": "Γ", "least_direct_gap_eV": 1.79, "band_gap_with_spin_orbit_eV": 1.78}, "ground_state": {"method": "r²SCAN+rVV10", "program": "dft", "energy_above_hull_meV_per_atom": 12, "band_gap_eV": 1.4, "magnetic_order": "none"}, "notes_on_the_results": {"notes": ["The gap with spin–orbit coupling is HSE06's, less the 0.01 eV that the coupling takes from the gap in r²SCAN on this structure.", "The remaining notes are on the crystal's structure and ground state.", "The crystal lies 12 meV per atom above another structure of this formula, one from OQMD in space group P2_1/m."]}, "run_times": {"this_property": ["HSE06 single point with band energies (8 atoms, 64 k-points, bands at 2 k-points): 38 s on 16 vCPUs (Intel Xeon).", "r²SCAN single point, 2 runs (8 atoms): 11 s (36 k-points) and 27 s (150 k-points) on 4 vCPUs (Intel Xeon).", "r²SCAN single point with band energies, 2 runs (8 atoms, 36 k-points): 24 s (bands at 56 k-points) and 24 s (bands at 30 k-points) on 4 vCPUs (Intel Xeon).", "r²SCAN+SOC single point with band energies (8 atoms, 36 k-points, with a search for the band edges over many further k-points): 44 s on 16 vCPUs (Intel Xeon).", "Together these used 28 vCPU-minutes.", "Of these, the runs added for a study of the band edges with spin–orbit coupling (methods run: r²SCAN, r²SCAN+SOC) used 17 vCPU-minutes.", "A calculation may also rest on runs that weren't added for it."]}}